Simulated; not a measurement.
{"formula": "Sr2Ru3O10", "space_group": "P-1", "property": "surface energy and work function", "of": {"face": "(0 0 1)", "terminations": ["half a plane of O, with O at 0.26 Å and Sr at 0.66 Å beneath it as cut", "half a plane of O, with O at 0.27 Å and Sr at 0.66 Å beneath it as cut"]}, "method": {"name": "r²SCAN on a slab", "program": "dft", "known_error": "In our r²SCAN tests on four faces of Fe and Ni, work functions were 0.25 to 1.0 eV too low, and Fe's mean surface energy matched measurement; other magnets' are untested."}, "notes": ["The slab was started in the crystal's magnetic order, and no other was tried at the face.", "The surface stress is rough: in our test on one face of a metal, it went from 0.8 to 1.9 N/m with the mesh and the thickness.", "The moments are sizes, for each element's outermost atoms, however deep those lie. Each is within a sphere whose radius is about 0.4 of its atom's shortest bond, so a change in that bond at the face changes the value by that alone.", "The cut leaves half of one plane on each side, and a face that ends in a whole plane can have very different values.", "The cut breaks 32.0 Sr–O (2.84 to 3.15 Å) and 4.6 Ru–O (1.91 to 1.93 Å) bonds per nm², for the two new faces together.", "The slab's two sides differ, so its energy and stress are their means, and any pair of numbers is in the order of the terminations.", "The slab is bare and stoichiometric. A learned potential (PET-OMat) chose its cut and starting positions, from which r²SCAN relaxed it, with its middle held. A reconstruction may have been missed, and no other thickness was tried.", "The remaining notes are on the crystal's structure and ground state.", "r²SCAN can choose the wrong magnetic order, or give one to a crystal that really has none."], "caution": "Some of these results are doubtful; see the notes after them.", "values": {"mean_surface_energy_J_per_m2": 0.66, "work_function_eV": [4.95, 4.94], "mean_tensile_surface_stress_averaged_over_directions_N_per_m": -1.0, "outer_atoms_move_out_from_slab_middle_A": [{"O": -0.23}, {"O": -0.31}], "moment_within_spheres_of_topmost_atoms_μB": [{"O": 0.34, "Ru": 0.75}, {"O": 0.34, "Ru": 0.74}], "their_moment_within_spheres_in_the_crystal_μB": [{"O": 0.0, "Ru": 1.17}, {"O": 0.0, "Ru": 1.17}]}, "structure": {"cell": {"a": 5.69, "b": 7.698, "c": 9.467, "alpha": 69.17, "beta": 73.08, "gamma": 89.65}, "sites": [["Sr", "2i", 0.1117, 0.7286, 0.2799], ["Sr", "2i", 0.2124, 0.3031, 0.0789], ["Ru", "2i", 0.2641, 0.0022, 0.4993], ["Ru", "2i", 0.3165, 0.9743, 0.8676], ["Ru", "2i", 0.4098, 0.5181, 0.6687], ["O", "1a", 0, 0, 0], ["O", "1d", 0.5, 0, 0], ["O", "2i", 0.0139, 0.1659, 0.4668], ["O", "2i", 0.1217, 0.5369, 0.7961], ["O", "2i", 0.1485, 0.9702, 0.721], ["O", "2i", 0.2798, 0.721, 0.9685], ["O", "2i", 0.2841, 0.5067, 0.5036], ["O", "2i", 0.36, 0.0271, 0.2772], ["O", "2i", 0.3601, 0.2571, 0.7726], ["O", "2i", 0.3705, 0.4599, 0.2363], ["O", "2i", 0.4774, 0.8, 0.5481]], "relaxed_in": "r²SCAN", "starting_structure": "a calculated one from the Alexandria database", "slab": {"atoms": 60, "thickness_A": 16.8, "surface_cell": {"a": 5.69, "b": 7.7, "gamma": 90.3}}}, "ground_state": {"method": "r²SCAN", "program": "dft", "energy_above_hull_meV_per_atom": 47, "magnetic_order": "antiferromagnetic"}, "notes_on_the_results": {"notes": ["Relaxing moves O atoms by up to 1.2 Å, so the values are of a face that has rearranged, and may no longer end as it was cut.", "The remaining notes are on the crystal's structure and ground state.", "The crystal's relaxation began in space group C2/m with 30 atoms in the primitive cell, and didn't keep that symmetry.", "Without a U, the gap in r²SCAN of a compound with moments on an open d shell can be several times too narrow.", "The ground state leaves out spin–orbit coupling, which is strong on Ru, and can change or remove the moments, and with them the order and any gap."]}, "run_times": {"this_property": ["The learned potential PET-OMat, first guess at the structure, which DFT may not use (30 atoms): 11 s on 4 vCPUs (Intel Xeon).", "The learned potential PET-OMat, screening and relaxations of candidate slabs, 5 runs: from 11 s (at most 96 atoms) to 8.5 min (at most 96 atoms, 12 faces) on 16 vCPUs (Intel Xeon), summing to 22 min.", "r²SCAN relaxation in a fixed cell, 3 runs (spin-polarised, cell with vacuum): from 4.3 min (60 atoms, 28 k-points, 9 steps) to 14 min (120 atoms, 15 k-points, 11 steps) on 16 vCPUs, summing to 26 min.", "r²SCAN single point, 5 runs (spin-polarised): from 3.8 min (60 atoms, 60 k-points, cell with vacuum) to 9.8 min (30 atoms, 736 k-points) on 16 vCPUs, summing to 30 min.", "r²SCAN single point (120 atoms, 32 k-points, spin-polarised, cell with vacuum): 17 min on 32 vCPUs (Intel Xeon).", "r²SCAN relaxation in a fixed cell, with its SCF unconverged, 2 runs (120 atoms, 15 k-points, spin-polarised, cell with vacuum): 2.1 to 4.9 h each on 32 vCPUs (Intel Xeon).", "r²SCAN relaxation in a fixed cell, out of memory (120 atoms, 15 k-points, spin-polarised, cell with vacuum): 3 s on 32 vCPUs (AMD EPYC).", "Together these used 254 vCPU-hours.", "These runs were for 4 cuts of its faces together."]}}